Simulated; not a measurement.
{"title": "C (second layer) + Si (top layer) → C (top layer) + Si (second layer), on H-covered Si(001)-2×1, strained by +3.0% in its plane", "sort": "direct exchange between the top two layers", "process": "epitaxy on Si from the vapour, or its doping, pretreatment or contamination", "equation": "C (second layer) + Si (top layer) → C (top layer) + Si (second layer)", "surface": "H-covered Si(001)-2×1, strained by +3.0% in its plane: rows of dimers, eight to a cell. Each dangling bond bears H.", "series": [{"series": "direct exchange between the top two layers, as the strain changes (dopant: C; crystal: Si; face: (001)-2×1; cover: H)", "what_changes": "the strain", "here": "strained by +3.0% in its plane"}, {"series": "direct exchange between the top two layers, as the cover changes (dopant: C; crystal: Si; face: (001)-2×1; strain: strained by +3.0% in its plane)", "what_changes": "the cover", "here": "H"}, {"series": "direct exchange between the top two layers, as the dopant changes (crystal: Si; face: (001)-2×1; cover: H; strain: strained by +3.0% in its plane)", "what_changes": "the dopant", "here": "C"}], "method": {"slab": "The slab has 7 atomic layers, and was built, before its strain, at the bulk's r²SCAN+rVV10 lattice constants. Its lowest two layers are held, as is the underside's ending of H. The top's reconstruction and cover were chosen, and weren't tested against others. For this record DFT relaxed all but the 64 held atoms of the slab's 160 (Si₁₁₁CH₄₈), in a periodic cell of 15.84 by 15.84 Å at 90° (2.51 nm²) that is 22.5 Å high.", "dft": "Plane-wave PAW DFT in our DFT code, with a cutoff of 510 eV (around which the plane waves fade out), the single k-point (0.25, 0.25), Gaussian smearing of 0.02 eV and a dipole correction. Structures were converged on r²SCAN+rVV10's own forces, to 0.03 eV/Å unless a doubt says otherwise, by our optimiser, in which a learned potential only chooses the next point. Each energy is then a single point with a search for lower electronic states, magnetic ones included. The values in HSE06-D3(BJ), rev-vdW-DF2 and RPBE are such single points on r²SCAN+rVV10's structures, and not those methods' own minima or saddles. RPBE has no dispersion term, so can put a state that dispersion binds, as it does a large adsorbed molecule, far too high. The values on a finer k-mesh are single points on the same structures. VASP 6.6.1 repeated r²SCAN+rVV10's single points, with its own PAW datasets and a cutoff of 600 eV.", "search": "Paths were searched with the potential PET-MAD (PET-MAD-S 1.6, learned from r²SCAN without spin), with D3(BJ) added. It relaxed 32 chains of images to 2 given ends, and found 21 paths, repeats included. 3 of the lowest paths were then tried in DFT. The record gives one that runs downhill from the gas if there is one, and otherwise the lowest, preferring those without side reactions. Each saddle has a negative curvature in DFT, and was followed down on both sides. A lower path, or another reaction altogether, may exist.", "clusters": "A value “on a cluster” is the slab's in HSE06-D3(BJ), plus the named method's less HSE06-D3(BJ)'s on CH30Si25, which is cut from each structure around the reacting atoms, with H on its 24 cut bonds. A gas is its own cluster. Those runs are our DFT code's, all-electron and scalar-relativistic, with the functionals in x2c-TZVPPall with added diffuse functions, and with no counterpoise correction. Whatever the cluster leaves out, such as most of a molecule's binding by dispersion, stays the hybrid's. As a test of the cut, the change from r²SCAN+rVV10 to HSE06-D3(BJ) in the reaction energy differs by 0.02 eV between cluster and slab, or 3% of that value.", "zero_point_terms": "They are harmonic, from the vibrations of 10 atoms at and around the reacting bonds, with all the others held. Each is for r²SCAN+rVV10's own states, and needn't suit a method whose value is between others.", "warnings": "The optimiser's points go through the program's interface for dynamics, which can warn of a trajectory's energy whenever the search jumps to an unrelated structure. A real change of electronic state at a given structure shows against its single point, and is then listed as a doubt."}, "known_errors": ["This sort of step hasn't been checked against measurements. Where 17 of our saddles' energies from the gas were set against experiments, mostly for small molecules on silicon and metals, r²SCAN+rVV10 was off by 0.38 eV on average (70% of their mean size), and too low in 16. On the same structures the error was 0.30 eV (55%) in rev-vdW-DF2, 0.28 eV (51%) in RPBE.", "In 94 random steps of this kind, a second search with two to four times the tries found a path more than 0.1 eV lower, or one with no barrier, in 6, where barriers averaged 1.0 eV. Six slower ones hadn't ended, and neither search can find a mechanism that wasn't among its routes.", "On our structures, mostly of non-metals, VASP's single points repeated 133 of r²SCAN+rVV10's barriers to 0.008 eV on average (1% of their mean size), and 159 reaction energies to 0.012 eV (1%). A finer k-mesh moved such values by under 0.01 eV on average (under 1%), and by 0.17 eV at most.", "Energies are electronic ones, extrapolated to no smearing, with no zero-point, thermal or entropy terms and no spin–orbit coupling. They hold for this slab and coverage, and the slab's size wasn't varied for this case."], "doubts": ["Some of these results are doubtful; see the notes after them."], "reacting_bonds": {"site_and_mechanism": "the two bonded atoms swap places directly, with no adatom or vacancy to help"}, "outcome": "5 saddles were found on the path.", "values": [{"quantity": "barrier", "definition": "The energy of saddle 3 less that of the surface before the step. It's the path's largest rise from a minimum to a later saddle.", "eV": {"r²SCAN+rVV10": 2.57, "HSE06-D3(BJ)": 2.64, "rev-vdW-DF2": 2.61, "RPBE": 2.64, "ωB97M-V on a cluster": null, "r²SCAN+rVV10 on a finer k-mesh": 2.56, "r²SCAN+rVV10 in VASP": 2.57}, "agreement": "The slab's 3 methods with dispersion span 0.07 eV, or 3% of r²SCAN+rVV10's value.", "zero_point_term_to_add_eV": {"r²SCAN+rVV10": -0.04}}, {"quantity": "reverse barrier", "definition": "The energy of saddle 3 less that of the path's end. It's the largest such rise on the way back from the path's end.", "eV": {"r²SCAN+rVV10": 3.24, "HSE06-D3(BJ)": 3.36, "rev-vdW-DF2": 3.2, "RPBE": 3.31, "ωB97M-V on a cluster": null, "r²SCAN+rVV10 on a finer k-mesh": 3.24, "r²SCAN+rVV10 in VASP": 3.24}, "agreement": "The slab's 3 methods with dispersion span 0.16 eV, or 5% of r²SCAN+rVV10's value.", "zero_point_term_to_add_eV": {"r²SCAN+rVV10": -0.13}}, {"quantity": "reaction energy", "definition": "The energy of the path's end less that of the surface before the step. It's negative where the step releases energy. The product is the minimum in which this path ends, and may not be the lowest.", "eV": {"r²SCAN+rVV10": -0.67, "HSE06-D3(BJ)": -0.72, "rev-vdW-DF2": -0.59, "RPBE": -0.67, "ωB97M-V on a cluster": -0.6, "r²SCAN+rVV10 on a finer k-mesh": -0.67, "r²SCAN+rVV10 in VASP": -0.67}, "agreement": "The slab's 3 methods with dispersion agree on the sign, and span 0.13 eV, or 19% of r²SCAN+rVV10's value. RPBE, without dispersion, has the same sign as r²SCAN+rVV10.", "zero_point_term_to_add_eV": {"r²SCAN+rVV10": 0.09}}], "rate_constants": {"about": "log₁₀ of rates in s⁻¹ over one saddle at one site, by harmonic transition-state theory. Each takes its method's energies, and r²SCAN+rVV10's quantum vibrations of the atoms that the zero-point terms cover, with those under 50 cm⁻¹ raised to that. The spread is that of the methods with dispersion. It isn't the whole error, since tunnelling, other paths, anharmonic motion and the other atoms' entropy are left out. None is given where a barrier is too low for the theory, or from a molecule that the method binds by under 3kT. They haven't been checked against measurements, and aren't rates of growth or etching.", "tables": [{"of": "From the surface before the step over saddle 3.", "rates": [{"celsius": 400, "log10_per_second": {"r²SCAN+rVV10": -5.6, "HSE06-D3(BJ)": -6.2, "rev-vdW-DF2": -5.9, "RPBE": -6.2}, "spread_in_decades": 0.6}, {"celsius": 600, "log10_per_second": {"r²SCAN+rVV10": -1.2, "HSE06-D3(BJ)": -1.6, "rev-vdW-DF2": -1.5, "RPBE": -1.7}, "spread_in_decades": 0.4}, {"celsius": 800, "log10_per_second": {"r²SCAN+rVV10": 1.5, "HSE06-D3(BJ)": 1.2, "rev-vdW-DF2": 1.3, "RPBE": 1.2}, "spread_in_decades": 0.3}, {"celsius": 1000, "log10_per_second": {"r²SCAN+rVV10": 3.4, "HSE06-D3(BJ)": 3.1, "rev-vdW-DF2": 3.3, "RPBE": 3.1}, "spread_in_decades": 0.3}]}, {"of": "Backwards from the path's end over saddle 3.", "rates": [{"celsius": 400, "log10_per_second": {"r²SCAN+rVV10": -9.9, "HSE06-D3(BJ)": -10.7, "rev-vdW-DF2": -9.5, "RPBE": -10.4}, "spread_in_decades": 1.2}, {"celsius": 600, "log10_per_second": {"r²SCAN+rVV10": -4.4, "HSE06-D3(BJ)": -5.1, "rev-vdW-DF2": -4.2, "RPBE": -4.8}, "spread_in_decades": 0.9}, {"celsius": 800, "log10_per_second": {"r²SCAN+rVV10": -1.0, "HSE06-D3(BJ)": -1.5, "rev-vdW-DF2": -0.8, "RPBE": -1.3}, "spread_in_decades": 0.7}, {"celsius": 1000, "log10_per_second": {"r²SCAN+rVV10": 1.4, "HSE06-D3(BJ)": 0.9, "rev-vdW-DF2": 1.5, "RPBE": 1.1}, "spread_in_decades": 0.6}]}]}, "notes": ["Where two minima follow each other on the path, the saddle between them wasn't located. They can differ in conformation or in bonding.", "HSE06-D3(BJ)'s values, and those on a cluster that build on them, are less sure, since the program warned of saddle 2 and saddle 3 (dispersion reference change).", "ωB97M-V on a cluster gave no energy for saddle 1, saddle 2, saddle 3, saddle 4 and saddle 5. A closed shell or a doublet on the cluster can't stand for the slab's spin."], "states": {"about": "All of these are r²SCAN+rVV10's, unless a key names another method. An atom's number is its place in the cell, and a bonded neighbour is any atom within about 1.3 times the sum of the covalent radii, which at a saddle can be a mere contact. Energies count from the surface before the step, with any arriving gas far away. An imaginary wavenumber is from DFT's curvature along a direction that the optimiser's model gave, so its size is a lower limit. Stiff vibrations are the harmonic ones above 1300 cm⁻¹, of the atoms around the reacting bonds alone. Bader's charges are left out where their basins were doubtful, and on a slab with covalent bonds between like atoms, where their signs can mislead. Löwdin's are on another scale, and are too positive by the electrons that their orbitals miss, as their mean shows. Atoms' moments are Hirshfeld's. A slab's gap and edges are those of the whole thin slab at its k-points, surface states and underside included, so they aren't the material's own. Those points omit Γ, so they can overstate even the slab's gap, and serve only to compare states. The dipole is the whole cell's, and is positive where its positive end is on top.", "in_order": [{"state": "the surface before the step", "is": "a minimum", "energy_eV": 0.0, "stiff_vibrations_per_cm": [2149, 2153, 2159], "bonded_neighbours_Å": {"C23": "Si39 1.98, Si7 1.99, Si11 1.99, Si38 2.06", "Si7": "H151 1.49, C23 1.99, Si8 2.45, Si19 2.45"}, "loewdin_charges_e": {"C23": -0.81, "Si7": 0.4, "mean of all atoms": 0.04}, "gap_eV": {"r²SCAN+rVV10": 1.53, "HSE06-D3(BJ)": 1.99}, "band_edges_from_the_vacuum_eV": {"r²SCAN+rVV10": {"highest_filled": -5.42, "lowest_empty": -3.88}, "HSE06-D3(BJ)": {"highest_filled": -5.66, "lowest_empty": -3.67}}, "dipole_e_Å": 0.14}, {"state": "the path's start", "is": "a minimum", "energy_eV": 0.0}, {"state": "saddle 1", "is": "a saddle", "energy_eV": 2.2, "imaginary_wavenumber_per_cm": 235, "stiff_vibrations_per_cm": [2146, 2155, 2158], "bonded_neighbours_Å": {"C23": "Si7 1.86, Si39 1.89, Si11 1.92", "Si7": "H151 1.49, C23 1.86, Si19 2.49, Si38 2.57"}, "loewdin_charges_e": {"C23": -0.81, "Si7": 0.47, "mean of all atoms": 0.04}, "moments_muB": {"cell": 0.0, "Si8": -0.56, "C23": 0.21, "Si7": 0.18}, "gap_eV": {"r²SCAN+rVV10": 0.72, "HSE06-D3(BJ)": 1.03}, "dipole_e_Å": 0.15, "other_bonds_since_the_reactants": "Si7–Si38 formed, and Si7–Si8 and C23–Si38 parted"}, {"state": "intermediate 1", "is": "a minimum", "energy_eV": 1.78, "other_bonds_since_the_reactants": "Si7–Si38 formed, and Si7–Si8 and C23–Si38 parted"}, {"state": "saddle 2", "is": "a saddle", "energy_eV": 1.84, "imaginary_wavenumber_per_cm": 125, "stiff_vibrations_per_cm": [2142, 2147, 2164], "bonded_neighbours_Å": {"C23": "Si7 1.84, Si39 1.87, Si11 1.89", "Si7": "H151 1.49, C23 1.84, Si38 2.46, Si19 2.58"}, "loewdin_charges_e": {"C23": -0.77, "Si7": 0.48, "mean of all atoms": 0.04}, "moments_muB": {"cell": 0.0, "Si8": -0.45, "C23": 0.36}, "gap_eV": {"r²SCAN+rVV10": 0.93, "HSE06-D3(BJ)": 1.24}, "dipole_e_Å": 0.17, "other_bonds_since_the_reactants": "Si7–Si38 formed, and Si7–Si8 and C23–Si38 parted"}, {"state": "intermediate 2", "is": "a minimum", "energy_eV": 1.06, "other_bonds_since_the_reactants": "Si7–Si38 and Si8–C23 formed, and Si7–Si8 and C23–Si38 parted"}, {"state": "saddle 3", "is": "a saddle", "energy_eV": 2.57, "imaginary_wavenumber_per_cm": 139, "stiff_vibrations_per_cm": [2133, 2151, 2164], "bonded_neighbours_Å": {"C23": "Si7 1.82, Si39 1.90, Si8 1.96, Si11 2.16", "Si7": "H151 1.49, C23 1.82, Si38 2.35, Si11 2.48"}, "loewdin_charges_e": {"C23": -0.84, "Si7": 0.49, "mean of all atoms": 0.04}, "moments_muB": {"cell": 0.0, "Si19": -0.52, "Si7": 0.19, "C23": 0.11}, "gap_eV": {"r²SCAN+rVV10": 0.56, "HSE06-D3(BJ)": 0.85}, "dipole_e_Å": 0.12, "other_bonds_since_the_reactants": "Si7–Si11, Si7–Si38 and Si8–C23 formed, and Si7–Si8, Si7–Si19 and C23–Si38 parted"}, {"state": "intermediate 3", "is": "a minimum", "energy_eV": 1.76, "other_bonds_since_the_reactants": "Si7–Si11, Si7–Si38 and Si8–C23 formed, and Si7–Si8, Si7–Si19, Si11–C23 and C23–Si38 parted"}, {"state": "intermediate 4", "is": "a minimum", "energy_eV": 1.38, "other_bonds_since_the_reactants": "Si7–Si11, Si7–Si38, Si8–C23 and Si19–C23 formed, and Si7–Si8, Si7–Si19, Si11–C23 and C23–Si38 parted"}, {"state": "saddle 4", "is": "a saddle", "energy_eV": 2.07, "imaginary_wavenumber_per_cm": 211, "stiff_vibrations_per_cm": [1980, 2147, 2149], "bonded_neighbours_Å": {"C23": "Si19 1.89, Si8 1.93, Si7 1.93", "Si7": "H151 1.52, C23 1.93, Si38 2.46, Si39 2.53, Si11 2.71"}, "loewdin_charges_e": {"C23": -0.69, "Si7": 0.36, "mean of all atoms": 0.04}, "moments_muB": {"cell": 2.0, "C23": 0.59, "Si11": 0.27, "Si39": 0.18, "Si7": 0.13}, "gap_eV": {"r²SCAN+rVV10": 0.65, "HSE06-D3(BJ)": 0.98}, "dipole_e_Å": 0.12, "other_bonds_since_the_reactants": "Si7–Si38, Si8–C23 and Si19–C23 formed, and Si7–Si8, Si7–Si19, Si11–C23, C23–Si38 and C23–Si39 parted"}, {"state": "intermediate 5", "is": "a minimum", "energy_eV": 0.97, "other_bonds_since_the_reactants": "Si7–Si38, Si7–Si39, Si8–C23, Si11–H151 and Si19–C23 formed, and Si7–Si8, Si7–Si19, Si7–H151, Si11–C23, C23–Si38 and C23–Si39 parted"}, {"state": "saddle 5", "is": "a saddle", "energy_eV": 2.2, "imaginary_wavenumber_per_cm": 777, "stiff_vibrations_per_cm": [1826, 2141, 2152], "bonded_neighbours_Å": {"C23": "Si19 1.88, Si8 1.93, Si7 1.95", "Si7": "H151 1.56, C23 1.95, Si39 2.35, Si38 2.45, Si11 2.68"}, "loewdin_charges_e": {"C23": -0.72, "Si7": 0.37, "mean of all atoms": 0.04}, "moments_muB": {"cell": 0.0, "C23": 0.23, "Si11": -0.15}, "gap_eV": {"r²SCAN+rVV10": 0.86, "HSE06-D3(BJ)": 1.22}, "dipole_e_Å": 0.13, "other_bonds_since_the_reactants": "Si7–Si11, Si7–Si38, Si7–Si39, Si8–C23 and Si19–C23 formed, and Si7–Si8, Si7–Si19, Si11–C23, C23–Si38 and C23–Si39 parted"}, {"state": "the path's end", "is": "a minimum", "energy_eV": -0.67, "stiff_vibrations_per_cm": [2143, 2154, 3007], "bonded_neighbours_Å": {"C23": "H151 1.10, Si7 1.99, Si19 1.99, Si8 2.00", "Si7": "C23 1.99, Si39 2.35, Si11 2.46, Si38 2.46"}, "loewdin_charges_e": {"C23": -0.8, "Si7": 0.31, "mean of all atoms": 0.04}, "gap_eV": {"r²SCAN+rVV10": 1.6, "HSE06-D3(BJ)": 2.05}, "dipole_e_Å": 0.2, "other_bonds_since_the_reactants": "Si7–Si11, Si7–Si38, Si7–Si39, Si8–C23, Si19–C23 and C23–H151 formed, and Si7–Si8, Si7–Si19, Si7–H151, Si11–C23, C23–Si38 and C23–Si39 parted"}]}, "structures": {"about": "Positions in Å of the reacting groups and the atoms that hold them, with the vacuum along +z. The slab is periodic in its plane, so two bonded atoms may be printed a cell apart. The minima and saddles are r²SCAN+rVV10's.", "the path's start": "Si7 8.54 4.32 14.41; Si8 10.96 4.04 14.69; Si11 8.54 7.56 14.41; Si19 8.00 2.09 13.54; C23 8.15 5.94 13.32; Si38 6.29 5.94 12.45; Si39 9.73 5.94 12.13; H151 7.93 4.52 15.76", "saddle 1": "Si7 7.62 4.58 14.10; Si8 11.43 3.97 14.78; Si11 8.65 7.67 14.48; Si19 7.98 2.18 13.53; C23 8.35 6.13 13.37; Si38 6.07 5.82 12.47; Si39 9.81 5.97 12.18; H151 7.16 4.79 15.51", "saddle 2": "Si7 7.54 4.79 13.95; Si8 11.34 4.15 14.68; Si11 8.97 7.65 14.68; Si19 7.91 2.28 13.49; C23 8.90 6.01 13.74; Si38 5.85 5.72 12.42; Si39 10.04 5.98 12.26; H151 6.94 4.87 15.32", "saddle 3": "Si7 7.47 5.69 14.01; Si8 10.77 4.47 14.54; Si11 9.02 7.53 14.67; Si19 7.93 1.80 13.51; C23 9.29 5.55 13.85; Si38 5.83 5.89 12.34; Si39 10.15 5.92 12.20; H151 6.90 5.12 15.26", "saddle 4": "Si7 7.98 5.55 13.77; Si8 10.69 3.91 14.57; Si11 8.78 7.96 14.73; Si19 8.15 2.16 13.55; C23 8.83 3.84 14.09; Si38 5.96 5.87 12.40; Si39 9.88 5.97 12.14; H151 7.36 5.74 15.14", "saddle 5": "Si7 8.14 5.57 13.50; Si8 10.69 3.90 14.52; Si11 8.68 7.90 14.72; Si19 8.10 2.12 13.57; C23 8.85 3.81 13.93; Si38 5.97 5.87 12.42; Si39 9.94 6.01 12.05; H151 8.20 5.42 15.06", "the path's end": "Si7 8.15 5.68 13.56; Si8 10.70 3.96 14.61; Si11 8.68 7.77 14.75; Si19 8.15 2.24 13.56; C23 8.72 3.96 14.38; Si38 5.98 5.88 12.42; Si39 9.91 5.94 12.03; H151 8.35 3.96 15.42"}, "notes_on_the_results": {"doubts": ["The total spin changes between intermediate 4 and saddle 4. The crossing between the spin states wasn't calculated, and may lie higher or slow the step.", "The total spin changes between saddle 4 and intermediate 5. The crossing between the spin states wasn't calculated, and may lie higher or slow the step.", "The single point of saddle 4 has a force of 0.18 eV/Å, where the run that made its structure had 0.03.", "The program warned of the electronic state or energy of saddle 4 (uncompensated moments)."]}, "run_times": ["r²SCAN+rVV10 relaxation in our DFT code, with the learned potential PET-MAD choosing the steps, 4 runs (160 atoms): 70 to 156 s each on 16 vCPUs (AMD EPYC, Intel Xeon).", "r²SCAN+rVV10 single point in our DFT code, with a search for lower electronic states, 25 runs (160 atoms): 75 to 475 s each on 16 vCPUs (AMD EPYC, Intel Xeon).", "search for the step's paths with the learned potential PET-MAD and D3(BJ) (160 atoms): 9,778 s on 16 vCPUs (AMD EPYC).", "r²SCAN+rVV10 search for saddles and their ends in our DFT code, with the learned potential PET-MAD choosing the steps, 2 runs (160 atoms): 3,984 to 9,762 s each on 16 vCPUs (AMD EPYC).", "rev-vdW-DF2 single point in our DFT code, with a search for lower electronic states (160 atoms): 181 s on 16 vCPUs (Intel Xeon).", "RPBE single point in our DFT code, with a search for lower electronic states (160 atoms): 77 s on 16 vCPUs (AMD EPYC).", "HSE06-D3(BJ) single point in our DFT code, with a search for lower electronic states (160 atoms): 20 s on one H200.", "r²SCAN+rVV10 single point in our DFT code, with a search for lower electronic states (160 atoms): 189 s on 32 vCPUs (AMD EPYC).", "rev-vdW-DF2 single points on 6 structures in our DFT code, with a search for lower electronic states (160 atoms): 1,028 s on 16 vCPUs (AMD EPYC).", "RPBE single points on 6 structures in our DFT code, with a search for lower electronic states (160 atoms): 1,027 s on 16 vCPUs (AMD EPYC).", "HSE06-D3(BJ) single points on 6 structures in our DFT code, with a search for lower electronic states (160 atoms): 153 s on one H200.", "r²SCAN+rVV10 single points on 6 structures in our DFT code, with a search for lower electronic states (160 atoms): 2,587 s on 32 vCPUs (AMD EPYC).", "r²SCAN+rVV10 force constants by finite differences in our DFT code, 7 runs (160 atoms): 791 to 7,125 s each on 16 vCPUs (AMD EPYC, Intel Xeon).", "single points of a molecule or a capped cluster in HSE06-D3(BJ), ωB97M-V, r²SCAN+rVV10, in a triple-zeta basis, in our DFT code, 2 runs (56 atoms): 91 to 105 s each on 16 vCPUs (AMD EPYC)."]}